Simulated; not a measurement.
{"formula": "Rh2ZnIn", "space_group": "P4/mmm", "property": "optical response and colour of a metal", "method": {"name": "r²SCAN", "program": "dft", "known_error": "In our tests on 21 metals, its reflectance near 633 nm missed the measured one by 4 percentage points in the median, but by 19 to 28 in copper, TiN and AuAl₂, and in an earlier test by 38 in VN."}, "notes": ["The spectrum is that of independent particles, without local fields or spin–orbit coupling. The free electrons' damping isn't calculated, but taken as 0.1 eV. The transitions between bands are smeared by 0.1 eV, and their lifetimes, which would smooth peaks and dips, are left out.", "A reflectance is a flat surface's at normal incidence, and the colour is that of its mirror reflection in daylight. They and ε are means over polarisations. The film is free-standing and has that mean ε, and the sunlight is AM1.5G. The sphere is far smaller than the wavelength, and a value for a range is a mean over photon energy.", "The lowest plasmon is taken as the first energy at which ε₁ rises through zero with an ε₂ under 2, or under 5 if that zero is sharp. The strongest peak of energy loss can lie far higher. Over 8 eV ε₁ often grazes zero, so the plasmon can be many eV wide, and another zero could have counted. Its energy hasn't been tested against measurement."], "structure": {"cell": {"a": 4.368, "c": 3.129}, "sites": [["Rh", "2e", 0, 0.5, 0.5], ["Zn", "1a", 0, 0, 0], ["In", "1c", 0.5, 0.5, 0]], "relaxed_in": "r²SCAN", "starting_structure": "a calculated one from the Open Quantum Materials Database"}, "values": {"unscreened_plasma_energy_of_free_electrons_eV": 5.54, "polarisation_of_plasmon_and_onset": "none, as they are those of the mean ε", "lowest_plasmon_eV": 12.95, "interband_onset_eV": null, "reflectance_percent": {"450 nm": 51, "550 nm": 54, "633 nm": 53, "650 nm": 53}, "permittivity_at_633_nm": {"ε1": -0.15, "ε2": 19}, "interband_ε2": {"0.5 eV": 14, "0.75 eV": 16, "1 eV": 17, "1.25 eV": 18, "1.5 eV": 19, "2 eV": 18, "3 eV": 11, "5 eV": 5.5}, "plasmonic_quality_−ε1/ε2_at_633_nm": 0.01, "colour_CIELAB": {"L*": 78, "a*": -1, "b*": 2, "C*": 2}, "sunlight_absorbed_by_an_opaque_piece_percent": 43, "daylight_through_a_10_nm_film_percent": 25, "width_of_hyperbolic_range_eV": 0.0, "absorption_of_a_small_sphere_in_water_um2_per_um3": {"400 to 700 nm": 18, "700 to 1350 nm": 7.0}, "mean_interband_ε2_from_800_to_2500_nm": 17}, "ground_state": {"method": "r²SCAN", "program": "dft", "energy_above_hull_meV_per_atom": 20, "magnetic_order": "none"}, "notes_on_the_results": {"notes": ["The free electrons' plasma energy is 5.54 eV (5.5 across c and 5.6 along c). The mean ε₁ first rises through zero at 1.54 eV, but with an ε₂ of 20 that is too damped to count as a plasmon. The lowest zero that is sharp, or has little loss, is the plasmon at 12.95 eV.", "Up to 8 eV, the mean ε₂ of the transitions between bands has local peaks of 19 at 1.5 eV and 9.0 at 5.4 eV. It is already over 1 at 0.3 eV, the lowest energy that is looked at, so no onset is given. A clear window, in which it stays under 1 just above the plasmon, is looked for only where the plasmon lies under 5 eV.", "At 633 nm, by axis, ε is −0.42 + 19i across c and 0.40 + 18i along c. Depending on the polarisation, it reflects 54% across c and 51% along c, a contrast of 2 points by the unrounded values.", "Between 0.5 and 5 eV, a small sphere of it in water absorbs with its most prominent peak at 4.04 eV, where its cross-section for each volume is 60 μm² per μm³ and ε is −0.46 + 5.4i. The sphere's plasmon needs ε₁ near −3.5 and a small ε₂.", "From 1.35 eV to 1.83 eV, ε₁ is negative for one polarisation and positive for another, and that is the widest of several such stretches. But to count as hyperbolic it has to be larger in size than ε₂ in both, and no such range is 0.05 eV wide. Within that stretch it comes nearest at 1.62 eV, where ε is 0.90 + 20i across c and −0.85 + 19i along c.", "The remaining notes are on the crystal's structure and ground state.", "The crystal lies 20 meV per atom above another structure of this formula, one from the Materials Project in space group Fm-3m."]}, "run_times": {"this_property": ["r²SCAN single point with independent-particle optics (4 atoms, 980 k-points, 490-point k-mesh for the optics, 59 bands, k·p interpolation between the k-points): 86 s on 4 vCPUs (Intel Xeon)."]}}